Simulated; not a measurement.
{"formula": "K2MnS2", "space_group": "Ibam", "property": "effective masses", "method": {"name": "r²SCAN+rVV10 without spin–orbit coupling or phonons, as the bare bands' conductivity masses, averaged over each edge's carriers at 300 K", "program": "The DFT code and BoltzTraP2 26.3.1", "known_error": "We have no test on magnets or on bands as narrow as its holes', whose masses depend strongly on the functional, and whose real carriers often hop as small polarons."}, "notes": ["A carrier's mass is the harmonic mean over directions.", "The distance to the next band is the least at one k-point, among the states within 0.1 eV of the edge.", "The moments are held in their order, which a real crystal may have lost at 300 K. Another order, even of nearly the same energy, can halve or double a heavy mass.", "Coordinates of k are in the reciprocal axes of the conventional cell.", "The remaining notes are on the crystal's structure and ground state.", "Without a U, the gap in r²SCAN+rVV10 of a compound with moments on an open d shell can be several times too narrow.", "r²SCAN+rVV10 can choose the wrong magnetic order, or give one to a crystal that really has none."], "structure": {"cell": {"a": 6.86, "b": 12.575, "c": 6.055}, "sites": [["K", "8j", 0.1564, 0.3527, 0], ["Mn", "4a", 0, 0, 0.25], ["S", "8j", 0.195, 0.1035, 0]], "relaxed_in": "r²SCAN+rVV10", "starting_structure": "a measured one from the Crystallography Open Database"}, "values": {"electron_mass_mₑ": 0.57, "electron_masses_by_direction_mₑ": {"along a": 0.52, "along c": 0.57, "along b": 0.65}, "electron_density_of_states_mass_mₑ": 0.53, "effective_density_of_conduction_states_at_300_K_per_cm3": 9.6e+18, "conduction_bottom_at": "Γ", "distance_to_the_next_conduction_band_of_its_spin_eV": 0.24, "hole_mass_mₑ": 6.1, "hole_masses_by_direction_mₑ": {"along c": 3.3, "along a": 9.9, "along b": 11}, "hole_density_of_states_mass_mₑ": 8.0, "effective_density_of_valence_states_at_300_K_per_cm3": 5.6e+20, "valence_top_at": "near k = (0, 0, 0.39)", "distance_to_the_next_valence_band_of_its_spin_eV": 0.0}, "ground_state": {"method": "r²SCAN+rVV10", "program": "dft", "energy_above_hull_meV_per_atom": 0, "magnetic_order": "antiferromagnetic"}, "run_times": {"this_property": ["r²SCAN+rVV10 single point with band energies, 6 runs (10 atoms, 147 k-points, spin-polarised): from 12 s (bands at 1 k-point) to 42 s (bands at 320 k-points) on 16 vCPUs (AMD EPYC), summing to 2.8 min.", "BoltzTraP2, band interpolation and Boltzmann transport (10 atoms, 12 bands, 317 irreducible k-points): 7 s on 4 vCPUs (Intel Xeon).", "Together these used 45 vCPU-minutes."]}}